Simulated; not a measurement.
{"formula": "PtHg", "space_group": "P4/mmm", "property": "sound speeds, the Debye temperature, and rough estimates of the thermal conductivity", "method": {"name": "Christoffel's equation for sound, starting from the crystal as relaxed in rev-vdW-DF2", "program": "VASP 6.6.1", "run_in": "rev-vdW-DF2", "by_quantity": ["Debye temperature, longitudinal speed of sound, transverse speed of sound: rev-vdW-DF2, from the elastic constants"], "in_general": "The elastic constants, from strained cells in the ground state's own method, give the speeds and the Debye temperature. Cahill's model gives the conductivity of a glass, and Slack's formula a rough one for the crystal, with no scattering calculated and the anharmonicity guessed from Poisson's ratio. In our test on 51 measured crystals, with r²SCAN's elastic constants, Slack's was typically off by a factor of 2.6, either way. The ground state's own program gives the stresses. Our own scripts fit the elastic constants to them, and apply the published formulas."}, "structure": {"cell": {"a": 3.002, "c": 3.931}, "sites": [["Pt", "1a", 0, 0, 0], ["Hg", "1d", 0.5, 0.5, 0.5]], "relaxed_in": "rev-vdW-DF2", "starting_structure": "a measured one from the Crystallography Open Database"}, "values": {"longitudinal_sound_speed_of_a_polycrystal_in_km/s": 3.33, "shear_sound_speed_of_a_polycrystal_in_km/s": 1.39, "Debye_mean_of_the_sound_speeds_in_km/s": 1.56, "highest_sound_speed_in_any_direction_in_km/s": 3.48, "lowest_sound_speed_in_any_direction_in_km/s": 1.13, "acoustic_impedance_of_a_polycrystal_in_MRayl": 61.8, "Debye_temperature_from_the_elastic_constants_in_K": 178, "least_lattice_thermal_conductivity_at_300_K_by_Cahill's_model_in_W/(m_K)": 0.48, "lattice_thermal_conductivity_at_300_K_by_Slack's_formula_in_W/(m_K)": null}, "notes_on_the_results": {"notes": ["Sound, from the elastic constants by VASP's rev-vdW-DF2: in a polycrystal 3.33 km/s lengthwise and 1.39 in shear, from a bulk modulus of 158 GPa, a shear modulus of 35.6 GPa and a density of 18.55 g/cm³. Its acoustic impedance is 61.8 MRayl.", "The three waves' speeds in km/s are 3.48, 1.45 and 1.13 along a; 3.26, 1.45 and 1.45 along c. Over all directions they range from 1.13 to 3.48.", "Debye temperature: 178 K, from a mean speed of 1.56 km/s, which is over the single crystal's directions and weights the slowest waves most.", "Cahill's model gives 0.48 W/(m K) at 300 K for the conductivity that its lattice would have as a glass, which is roughly the least that it could have.", "In rev-vdW-DF2 it is a metal, whose electrons carry and scatter heat, so Slack's estimate is left out."]}, "run_times": {"this_calculation": ["The learned potential PET-OMat, finite-difference Hessian to precondition DFT's relaxation, 4 runs (2 atoms): 1 s each on 4 vCPUs (Intel Xeon), summing to 4 s.", "VASP, rev-vdW-DF2 relaxation in a fixed cell for the elastic constants, 4 runs (2 atoms, 15,309 k-points, 1 step): 3.5 to 22 min each on 16 vCPUs, summing to 47 min.", "Together these used 13 vCPU-hours."]}}